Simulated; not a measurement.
{"formula": "H2TeCl6", "space_group": "C2/c", "property": "electric field gradients and quadrupole couplings", "method": {"name": "r²SCAN+rVV10", "program": "dft", "known_error": "In our tests on 74 crystals, 83 quadrupole couplings of various elements lay typically 10% from the measured ones, and within 25% four times in five, though small ones can be far off."}, "notes": ["The gradients are for atoms at rest. Vzz is the tensor's principal value of largest size. A coupling is the size of eQVzz/h, for the isotope's tabulated quadrupole moment Q (Stone, IAEA, INDC(NDS)-0833, 2021). A site's number counts its element's sites in the structure's order.", "Spin–orbit coupling is left out, which can move the gradients at and beside Te. In our tests it moved some heavy elements' by next to nothing, and Bi's in Bi₂Se₃ by over half.", "Our tests had no ²H.", "The remaining notes are on the crystal's structure and ground state.", "The gap of a halide in r²SCAN+rVV10 is typically 25 to 35% too narrow, by our tests.", "With spin–orbit coupling a gap in r²SCAN+rVV10 is usually too narrow, so it needn't be nearer the real one than the gap without."], "caution": "Some of these results are doubtful; see the notes after them.", "structure": {"cell": {"a": 12.496, "b": 11.356, "c": 6.318, "beta": 101.66}, "sites": [["H", "8f", 0.1257, 0.0197, 0.3056], ["Te", "4e", 0, 0.6082, 0.25], ["Cl", "8f", 0.115, 0.2521, 0.639], ["Cl", "8f", 0.1246, 0.4094, 0.1222], ["Cl", "8f", 0.1305, 0.0844, 0.1391]], "relaxed_in": "r²SCAN+rVV10", "starting_structure": "a calculated one from the Alexandria database"}, "values": {"sites": {"H": {"Vzz_1e21_V_per_m2": 2.37, "asymmetry": 0.01, "isotope": "2H", "quadrupole_coupling_size_MHz": 0.164, "highest_NQR_line_MHz": 0.123}, "Te": {"Vzz_1e21_V_per_m2": -14.8, "asymmetry": 0.02}, "Cl1": {"Vzz_1e21_V_per_m2": 27.3, "asymmetry": 0.05, "Vzz_axis": "towards a neighbouring Te", "isotope": "35Cl", "quadrupole_coupling_size_MHz": 53.9, "highest_NQR_line_MHz": 27.0}, "Cl2": {"Vzz_1e21_V_per_m2": 13.9, "asymmetry": 0.8, "Vzz_axis": "towards a neighbouring Te", "isotope": "35Cl", "quadrupole_coupling_size_MHz": 27.4, "highest_NQR_line_MHz": 15.1}, "Cl3": {"Vzz_1e21_V_per_m2": 30.3, "asymmetry": 0.11, "Vzz_axis": "towards a neighbouring H", "isotope": "35Cl", "quadrupole_coupling_size_MHz": 59.9, "highest_NQR_line_MHz": 30.0}}}, "ground_state": {"method": "r²SCAN+rVV10", "program": "dft", "energy_above_hull_meV_per_atom": 21, "magnetic_order": "none"}, "notes_on_the_results": {"notes": ["By Löwdin's projections, Cl1's p orbital along the axis of Vzz holds 1.44 electrons, and the two across it 1.93 each on average; Cl2's p orbital along the axis of Vzz holds 1.63 electrons, and the two across it 1.89 each on average; Cl3's p orbital along the axis of Vzz holds 1.40 electrons, and the two across it 1.97 each on average. These counts move charge from anions to cations, so they compare only between sites with like neighbours, and to about 0.03 electron. In our tests such counts followed large changes of a gradient, but not always those of about 10%.", "Where the asymmetry is near 1, Vzz's sign and axis say little."]}, "run_times": {"this_property": ["r²SCAN+rVV10 single point with electric field gradients (18 atoms, 90 k-points): 11 s on 16 vCPUs (Intel Xeon).", "r²SCAN+rVV10 single point (18 atoms, 90 k-points): 11 s on 16 vCPUs (Intel Xeon).", "Together these used 5.9 vCPU-minutes."]}}